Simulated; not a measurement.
{"formula": "La2Sb", "space_group": "I4/mmm", "property": "magnetic ground state among collinear orders", "method": {"name": "r²SCAN+rVV10", "program": "dft", "known_error": "On metals with no moment on V to Ni or in an f shell in our tests, it told rightly whether a magnet has a net moment or is an antiferromagnet in 4 of 7, gave moments to 7 of 18 that have no magnetic order, and made weak magnets' moments several times too large. Its competing phases and elements may have used one too. Put on one zero, their energies agreed within 0.13 meV per atom in nine of ten, but about one magnetic run in fifty ended in another state."}, "notes": ["The moments are spins alone, and a site's is that within a sphere whose radius is about 0.4 of its atom's shortest bond.", "A label such as La1 counts that element's sites, in the structure's order.", "The values with spin–orbit coupling rest on a further run, with no atom moved and the spins started along c. All the others leave it out."], "caution": "Some of these results are doubtful; see the notes after them.", "structure": {"cell": {"a": 4.602, "c": 18.406}, "sites": [["La", "4c", 0, 0.5, 0], ["La", "4e", 0, 0, 0.1813], ["Sb", "4e", 0, 0, 0.3637]], "relaxed_in": "r²SCAN+rVV10", "starting_structure": "a measured one from the Crystallography Open Database"}, "values": {"magnetic_order": "ferromagnetic", "kind_of_order_is_decided_in_this_method": false, "net_moment_μB_per_formula_unit": 0.82, "magnetisation_T": 0.098, "site_moments_μB": {"La1": 0.17, "La2": 0.2}, "spin_polarisation_at_fermi_level_percent": -12, "with_spin_orbit": {"sizes_of_spin_moments_μB": {"La": {"from": 0.01, "to": 0.18}}, "net_spin_moment_μB_per_formula_unit": 0.45}, "without_it_on_the_same_k_points": {"sizes_of_spin_moments_μB": {"La": {"from": 0.0, "to": 0.19}}, "net_spin_moment_μB_per_formula_unit": 0.47}, "list_of_orders": [{"order": "parallel spins (0.2 μB on only half of the La)", "energy_meV_per_magnetic_atom": 0}, {"order": "spins opposed in all of the La2–La2 pairs at 6.67 Å (0.2 μB on only half of the La)", "energy_meV_per_magnetic_atom": 1.2}, {"order": "no moments", "energy_meV_per_magnetic_atom": 14.8}]}, "ground_state": {"method": "r²SCAN+rVV10", "program": "dft", "energy_above_hull_meV_per_atom": 0}, "notes_on_the_results": {"notes": ["By their coarse meshes of k-points, the list's energies can be several meV off.", "The polarisation is averaged over about 0.1 eV, and is negative since it favours the minority spin.", "The magnetic order is undecided, since the lowest states are too close to rank with confidence. One of them has opposed spins and no net moment, and the values are for another. DFT often gives a metal weak moments that the real one lacks, so this one's may not be real.", "This is the lowest state found from ten collinear starts. The list's distances and energies, per La, are from rougher runs with fewer k-points, on the structure relaxed from parallel spins. With the full k-points, and relaxed only where that promised a gain, the best other state lies 2.7 meV per La higher.", "Its states at the Fermi level have no value with spin–orbit coupling, since the ground state and the further runs with it and without it don't all have the same net moment, which may or may not be the coupling's doing."]}}